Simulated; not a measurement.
{"formula": "C13H14BrN3O2", "space_group": "P-1", "property": "effective masses", "method": {"name": "r²SCAN+rVV10 without spin–orbit coupling or phonons, as the bare bands' conductivity masses, averaged over each edge's carriers at 300 K", "program": "The DFT code and BoltzTraP2 26.3.1"}, "notes": ["A carrier's mass is the harmonic mean over directions.", "The distance to the next band is the least at one k-point, among the states within 0.1 eV of the edge.", "A density-of-states mass gives the effective density of states at 300 K, and can lie under the conductivity mass where a band isn't parabolic.", "Values are capped at 50 mₑ. A heavier mass is only rough, and the interpolation's noise can make it far too light.", "Coordinates of k are in the reciprocal axes of the conventional cell.", "The remaining notes are on the crystal's structure and ground state.", "In a crystal of molecules, the gap in r²SCAN+rVV10 was typically 35 to 45% narrower than by G₀W₀ in our tests."], "values": {"electron_mass_mₑ": 6.0, "electron_masses_by_direction_mₑ": {"at 7° from [10−1]": 3.2, "at 27° from [101]": 5.8, "normal to the ac plane": "over 50"}, "electron_density_of_states_mass_mₑ": 5.5, "effective_density_of_conduction_states_at_300_K_per_cm3": 3.3e+20, "conduction_bottom_at": "zone-boundary point k = (0.5, 0, 0)", "distance_to_the_next_conduction_band_eV": 0.07, "hole_mass_mₑ": 7.3, "hole_masses_by_direction_mₑ": {"at 7° from [1−10]": 3.5, "at 19° from [110]": 14, "at 15° from [111]": 20}, "hole_density_of_states_mass_mₑ": 6.1, "effective_density_of_valence_states_at_300_K_per_cm3": 3.8e+20, "valence_top_at": "zone-boundary point k = (0, 0, 0.5)", "distance_to_the_next_valence_band_eV": 0.01}, "structure": {"cell": {"a": 6.85, "b": 7.404, "c": 13.107, "alpha": 90.26, "beta": 91.69, "gamma": 104.47}, "sites": [["C", "2i", 0.0028, 0.142, 0.2828], ["C", "2i", 0.0527, 0.7513, 0.6417], ["C", "2i", 0.0602, 0.0526, 0.7142], ["C", "2i", 0.0498, 0.3068, 0.1049], ["C", "2i", 0.1464, 0.6514, 0.8644], ["C", "2i", 0.1396, 0.0024, 0.148], ["C", "2i", 0.1339, 0.1962, 0.1915], ["C", "2i", 0.1705, 0.845, 0.5644], ["C", "2i", 0.1802, 0.1453, 0.6381], ["C", "2i", 0.2345, 0.0377, 0.5614], ["C", "2i", 0.2207, 0.4831, 0.0902], ["C", "2i", 0.3458, 0.503, 0.1888], ["C", "2i", 0.4322, 0.2827, 0.3104], ["H", "2i", 0.0093, 0.6006, 0.643], ["H", "2i", 0.0139, 0.2721, 0.8096], ["H", "2i", 0.0208, 0.2205, 0.0357], ["H", "2i", 0.1644, 0.6055, 0.0743], ["H", "2i", 0.2279, 0.2963, 0.6367], ["H", "2i", 0.3099, 0.8827, 0.9402], ["H", "2i", 0.2781, 0.5699, 0.2491], ["H", "2i", 0.3258, 0.1048, 0.4999], ["H", "2i", 0.3111, 0.4608, 0.0264], ["H", "2i", 0.3621, 0.3351, 0.3749], ["H", "2i", 0.4232, 0.1346, 0.322], ["H", "2i", 0.4512, 0.7615, 0.8687], ["H", "2i", 0.4088, 0.6431, 0.6902], ["H", "2i", 0.5024, 0.5816, 0.1814], ["O", "2i", 0.1478, 0.5073, 0.8158], ["O", "2i", 0.2349, 0.9776, 0.074], ["N", "2i", 0.0191, 0.8694, 0.2045], ["N", "2i", 0.3143, 0.7807, 0.8894], ["N", "2i", 0.3402, 0.3093, 0.2123], ["Br", "2i", 0.2496, 0.7017, 0.4592]], "relaxed_in": "r²SCAN+rVV10", "starting_structure": "a measured one from the Crystallography Open Database"}, "ground_state": {"method": "r²SCAN+rVV10", "program": "dft", "energy_above_hull_meV_per_atom": 212, "magnetic_order": "none"}, "notes_on_the_results": {"notes": ["Electrons, whose edge lies at the zone-boundary point k = (0.5, 0, 0): 3.22 mₑ at 7° from [10−1], 5.76 at 27° from [101] and 74 normal to the ac plane, with a harmonic mean of 6.03. Their density-of-states mass, with all bands and valleys, is 5.54 mₑ. At the edge's own wavevector, the next band lies 0.20 eV higher. Among the states within 0.1 eV of the edge, that vertical distance falls to about 0.07 eV."], "on_the_method": {"known_error": "We have no test on crystals of molecules or on bands as narrow as its electrons' and holes', whose masses depend strongly on the functional, and whose real carriers often hop as small polarons."}}, "run_times": {"this_property": ["r²SCAN+rVV10 single point with band energies, 4 runs (66 atoms, 18 k-points): from 24 s (bands at 50 k-points) to 90 s (bands at 320 k-points) on 16 vCPUs (Intel Xeon), summing to 4.1 min.", "BoltzTraP2, band interpolation and Boltzmann transport (66 atoms, 6 bands, 311 irreducible k-points): 2 s on 4 vCPUs (AMD EPYC).", "Together these used 66 vCPU-minutes."]}}